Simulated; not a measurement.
{"step": "MoO2(acac)2* → MoO(acac)2* + O*", "covered_by": "acac*, 2 in the cell, or 1.2 a nm²", "abbreviations": {"acac": "acetylacetonate, C5H7O2"}, "face": "Mo(321)", "about": "Part of a network of reactions for the thermal atomic layer deposition of Mo on itself. The slab was cut from the crystal at rev-vdW-DF2's lattice (a = 3.149 Å), and is 8.2 Å thick, with its lowest 45% of atoms held. It has narrow (110) terraces, between close-packed steps. In rev-vdW-DF2's tests of this slab with Cl, CO and an adatom, a finer k-mesh than the energies' moved an energy of adsorption by up to 0.02 eV (0.9%), a wider cell (where the site was the same) by 0.010 eV (0.5%), and more held layers by 0.007 eV (0.4%), where the percentages are of those energies' mean size.", "method": "Plane-wave PAW DFT in our DFT code. rev-vdW-DF2 made the structures and vibrations, from starts that learned potentials proposed, and r²SCAN+rVV10, optB88-vdW and RPBE are single points on those structures. optB88-vdW is close kin to rev-vdW-DF2, so their agreement shows little. RPBE has no dispersion, so it binds large fragments too weakly, to the slab and to each other. A star marks what is adsorbed. Energies are electronic, with no zero-point energy unless they say so. PET-MAD ran with D3 dispersion. The slab is Mo99, with its lowest 45 atoms held, in a cell of 1.67 nm² by 27.5 Å, with a dipole correction. Its k-mesh is 2×2 shifted for structures and 2×2 shifted for energies, which are extrapolated from a Gaussian smearing of 0.2 eV. Each energy had a search for lower electronic states. rev-vdW-DF2's also tested for a magnet, and the other methods have spin only where it found one. In a bond or a structure the slab's atoms are marked (s) and the layer's (l), and z is from the slab's highest atom under the layer alone. Atoms count as bonded within 1.22 times the sum of their covalent radii plus 0.1 Å, and hollows of different stacking aren't told apart. Wavenumbers are with the slab held still, so by the reduced mass the stretch of a bond to one of its atoms is too low, by up to about half where that atom is much the lighter. The layer is held still too, so the stretch of a heavy atom's bond to one of its light atoms can be several times too low. The layer's copies are spectators, and whatever the equation names is added to them. Every structure has that same count, which stay whole on the slab but are arranged anew, and its energy is taken against the layer alone, as its own search arranged it, which needn't be the lowest way. What is added can squeeze the spectators into the rest of a small cell, which can cost more than on a wide face at this coverage. Only a metal atom that is added, bare or in a complex, may bond to spectators, and not if one of its ligands is their like. Any other bond to one counts as another species, and so as another step. Whether such a layer would form, or last at a process's temperature, isn't tested here. Each reactant and product is at its lowest found, in a cell of its own with the whole layer. But MoO2(acac)2* was sought by landing the free molecule, so a lower form may lie behind a barrier. A path may pass through such a form, and the values still count from the given one.", "the_layer_alone_in_rev-vdW-DF2": {"copies_by_their_bonds": {"C to 1 Mo; C to 2 Mo (×2); O to 2 Mo (×2)": 2}}, "search": "The learned potential PET-MAD began 18 scans and 40 guesses with the bonds half made, tried tops in 64 further arrangements of the spectators, and refined the lowest. A further search put DFT's top on the clean face among the spectators. DFT tried only the lowest few paths, and a lower one may exist. Moves between sites, of the spectators too, are taken to be faster than the step.", "known_errors": ["Against 15 barriers of small molecules on Ru, Rh, Ir and NiAl, derived from measurements (three are those of functionals that match molecular beams, one of them RPBE), the mean absolute error was 0.41 eV (46% of the mean size) in rev-vdW-DF2, 0.50 (55%) in r²SCAN+rVV10, 0.35 (39%) in optB88-vdW and 0.16 (18%) in RPBE. On average rev-vdW-DF2 put the 7 from the gas 0.56 eV (77%) too low, the 5 splittings on the surface 0.29 eV (31%) too low and the 3 recombinations 0.28 eV (22%) too high. In rev-vdW-DF2, 29 differences between them of over 0.2 eV (0.87 on average) were 58% off, and 86% had the right sign. So rev-vdW-DF2 missed our pass mark (0.2 eV and 25%, with differences under 50% off and 85% right in sign). RPBE met it. Trends between faces are barely tested. No measured case had a halogen, a precursor or a large ligand, or was on Mo or a silicide.", "In all 26 whole reactions that were checked against tabulated enthalpies (of metal halides, carbonyls and RuO₄), all four methods put the way from the gaseous precursor to the film too far uphill, by a mean 1.6 to 1.9 eV a molecule (47% to 57% of the mean size). Their spread doesn't show this error, and how it's shared among the steps is unknown.", "That check is of clean faces. Among spectators only two values were checked, water's binding among O on Ru and CO's barrier to burning among O on Rh (with 0.44 of a layer, against the measured 0.5), and the mean absolute error was 0.18 eV (20% of the mean size) in rev-vdW-DF2, 0.33 (37%) in r²SCAN+rVV10, 0.18 (21%) in optB88-vdW and 0.27 (30%) in RPBE. These are too few for a pass.", "A lower arrangement may exist. A fragment that is no step's reactant has seldom had such a start.", "Of 161 random states and tops on covered faces, a search twice as long from another seed found one lower by over 0.1 eV for 29 (18%), by 1.12 eV at most, and only a higher one for 25. It found one for 1 of the 2 that had none.", "In 14 random cases with no spin in the narrower cells, VASP's r²SCAN+rVV10 gave the saddles' heights over their two ends within 0.008 eV of this program's on average (1.0% of their mean size), and 0.04 eV at worst."], "outcome": "The top is a saddle that was converged on DFT's forces, with a negative curvature along its mode. DFT relaxations from its two sides gave the structures before and after it. Those could stop at 0.05 eV/Å, so either may be a shelf and no true minimum.", "top_above_the_reactants_eV": {"covered": {"rev-vdW-DF2": 0.64, "r²SCAN+rVV10": 0.76}, "clean": {"rev-vdW-DF2": 0.14, "r²SCAN+rVV10": 0.14, "optB88-vdW": 0.15, "RPBE": 0.15}}, "top_above_the_free_molecule_eV": {"covered": {"rev-vdW-DF2": -5.54, "r²SCAN+rVV10": -6.24, "optB88-vdW": -5.92, "RPBE": -2.58, "range": "3.66 eV, 72% of their mean size (0.70 eV without RPBE)", "signs": "agree"}, "clean": {"rev-vdW-DF2": -7.03, "r²SCAN+rVV10": -7.86, "optB88-vdW": -6.83, "RPBE": -3.39}}, "rise_of_the_top_from_the_clean_face_eV": {"rev-vdW-DF2": 1.5, "r²SCAN+rVV10": 1.62, "optB88-vdW": 0.9, "RPBE": 0.81, "range": "0.81 eV, 67% of their mean size (0.72 eV without RPBE)", "signs": "agree"}, "entrance": "PET-MAD pressed the molecule through the layer onto the slab and lifted it off in several ways, and DFT relaxed only the highest point of the lowest one or two, with the height of its centre held and springs that keep its bonds from stretching far, which can raise it. A point whose layer then moved by over 0.8 Å is passed over, so the easiest way in may be lower. It lay 2.8 Å from the slab, and at -0.64 eV against the free molecule in rev-vdW-DF2. So no clear barrier over the gas was seen, but the potential may hide one further in.", "rates": {"about": "By transition-state theory, at kT/h over the highest in free energy of the top and the two sides, with no tunnelling, diffusion or count of equivalent paths. Where two fragments meet, a constant is per site, and is to be multiplied by both coverages. The adsorbate's atoms vibrate harmonically on a rigid slab, with imaginary modes and those under 50 cm⁻¹ raised to that, which understates the entropy of what is loosely bound. They leave out the layer's own vibrations and the entropy of its arrangements. The products apart have no energy here, so no rise to them is counted.", "°C": [200, 300, 400], "forward": {"rev-vdW-DF2_zero_point_change_to_the_top_eV": 0.02, "rev-vdW-DF2_prefactor_over_the_top_at_300_°C_per_s": "2.4e+12", "log10_rate_constant_per_s": {"rev-vdW-DF2": [5.4, 6.6, 7.5], "r²SCAN+rVV10": [4.2, 5.6, 6.6], "optB88-vdW": [10.2, 10.6, 10.8], "RPBE": [13.0, 13.1, 13.1], "range": [8.8, 7.5, 6.5], "range_without_RPBE": [6.0, 5.0, 4.2]}}, "from_the_gas": {"about": "Of an ideal gas that is trapped at every collision, and then either leaves or takes this step, on 15 sites a nm². It assumes a free way to where the path begins, which may be a ready hole in the layer, so the real chance may be orders of magnitude lower.", "collisions_per_site_and_s_at_10_Pa": [4500.0, 4100.0, 3700.0], "log10_chance_per_collision_if_the_way_in_is_free": {"rev-vdW-DF2": [0.0, 0.0, 0.0], "r²SCAN+rVV10": [0.0, 0.0, 0.0], "optB88-vdW": [0.0, 0.0, 0.0], "RPBE": [0.0, 0.0, 0.0], "range": [0.0, 0.0, 0.0], "range_without_RPBE": [0.0, 0.0, 0.0]}}}, "in_rev-vdW-DF2": {"apart": {"MoO2(acac)2*": "Mo to 6 Mo; O to 2 Mo (×3); C to 1 Mo; C to 3 Mo; H to 1 Mo; C to 2 Mo; O to 3 Mo"}, "along_the_path": {"before": {"eV_against_the_top_on_the_structures_mesh": -0.69, "parting_Mo1–O31_Å": 2.04, "bonded": "Mo to 6 Mo; C to 2 Mo; O to 1 Mo (×2); C to 1 Mo; O to 2 Mo (×2)"}, "top": {"eV_against_the_top_on_the_structures_mesh": 0.0, "parting_Mo1–O31_Å": 2.72, "bonded": "Mo to 6 Mo; C to 2 Mo; O to 1 Mo (×3); C to 1 Mo; O to 3 Mo"}, "after": {"eV_against_the_top_on_the_structures_mesh": -0.03, "parting_Mo1–O31_Å": 2.98, "bonded": "Mo to 6 Mo; C to 2 Mo; O to 1 Mo (×4); C to 1 Mo; O to 3 Mo"}}, "at_the_top": {"bonds_to_the_slab_Å": {"Mo1–Mo(s)": [2.77, 2.88, 2.95, 3.23, 3.32, 3.44], "C6–Mo(s)": [2.39, 2.41], "O7–Mo(s)": [2.03], "C8–Mo(s)": [2.44], "O29–Mo(s)": [2.19], "O30–Mo(s)": [1.88], "O31–Mo(s)": [1.98, 2.07, 2.16]}, "own_bonds_Å": {"C2–C6": 1.51, "Mo1–O7": 2.12, "C6–O7": 1.41, "C6–C8": 1.45, "C8–C10": 1.41, "C10–C11": 1.5, "Mo1–O15": 2.08, "C10–O15": 1.3, "C16–C20": 1.51, "Mo1–O21": 2.16, "C20–O21": 1.28, "C20–C22": 1.41, "C22–C24": 1.4, "C24–C25": 1.48, "Mo1–O29": 2.27, "C24–O29": 1.3, "Mo1–O30": 1.96}, "bader_charge_e": -2.61, "bader_charges_e": {"Mo1": 1.55, "C2": 0.03, "C6": 0.23, "O7": -1.03, "C8": -0.17, "C10": 0.69, "C11": 0.01, "O15": -1.15, "C16": 0.01, "C20": 0.79, "O21": -1.12, "C22": -0.04, "C24": 0.69, "C25": -0.06, "O29": -1.16, "O30": -0.97, "O31": -1.07}, "work_function_eV": {"the_layer_alone": 4.11, "with_it": 2.94}, "wavenumbers_cm-1": "42 58 70 77 96 97 109 114 139 144 153 167 176 183 198 206 213 224 228 243 258 272 287 312 317 333 344 380 391 397 419 431 453 506 508 521 544 546 561 589 623 639 647 704 756 818 900 919 937 968 971 982 986 993 1004 1009 1010 1083 1169 1190 1225 1246 1286 1339 1341 1342 1346 1355 1363 1367 1405 1413 1417 1418 1420 1426 1456 1484 1528 2687 2709 2763 2889 2931 2944 2968 3000 3009 3009 3024 3039 3085 3098", "to_the_nearest_spectators_Å": ["C22–H(l) 2.70", "O31–O(l) 2.70"], "structure_Å": "Mo1 0.00 0.00 1.23; C2 3.93 -1.45 2.85; H3 5.01 -1.28 2.69; H4 3.72 -2.50 2.59; H5 3.70 -1.28 3.91; C6 3.11 -0.52 1.98; O7 1.76 -0.93 1.94; C8 3.36 0.90 2.10; H9 4.26 1.20 2.64; C10 2.38 1.90 1.97; C11 2.68 3.31 2.36; H12 3.75 3.48 2.53; H13 2.34 4.02 1.57; H14 2.11 3.58 3.26; O15 1.17 1.69 1.54; C16 -1.07 0.20 5.55; H17 -0.23 -0.45 5.83; H18 -1.95 -0.08 6.15; H19 -0.78 1.23 5.79; C20 -1.32 0.07 4.07; O21 -0.33 0.41 3.33; C22 -2.56 -0.38 3.61; H23 -3.29 -0.72 4.35; C24 -2.99 -0.34 2.28; C25 -4.35 -0.81 1.90; H26 -4.25 -1.60 1.11; H27 -4.94 -1.21 2.73; H28 -4.94 0.04 1.45; O29 -2.26 0.11 1.31; O30 -0.58 -1.81 1.71; O31 -1.37 2.28 0.67; Mo(s) 1.86 0.80 -1.56; Mo(s) -0.50 -0.56 -1.54; Mo(s) -0.07 2.50 -0.81; Mo(s) -2.52 1.03 -0.66; Mo(s) -0.39 -2.68 0.05; Mo(s) 2.08 -1.32 -0.03; Mo(s) 4.36 0.11 0.02; Mo(s) -2.08 4.11 0.01; H(l) -2.38 -3.04 3.14; O(l) -3.50 3.66 1.58"}}, "notes": ["The two faces' tops are bound in unlike ways, so their difference includes a change of path.", "Where a top lies below the reactants or the products, the barrier is only the rise to the higher of those."], "doubts": ["Some of these results are doubtful; see the notes after them."], "notes_on_the_results": {"doubts": ["In rev-vdW-DF2 1 of 5 starts of MoO2(acac)2* on the clean face didn't stay as they were. The lowest of those became MoO(acac)2* + O*, 1.25 eV above the given state, which may be short-lived.", "On a rigid slab the saddle has no imaginary mode, so its lowest one is left out of the rates."]}, "run_times": ["a search for a fragment's layers with the learned potential PET-MAD (225 atoms): 10,186 s on 16 vCPUs (AMD EPYC).", "anneals by molecular dynamics, and relaxations with a learned potential, and not DFT (127 atoms): 119 s on one shared H100.", "relaxations with a learned potential, and not DFT (127 atoms): 2 s on one shared H100.", "rev-vdW-DF2 relaxation of a slab in our DFT code, 4 runs (127 atoms): 215 to 1,168 s each on 16 vCPUs (AMD EPYC).", "rev-vdW-DF2 single point on a slab in our DFT code, with a search for lower electronic states, 4 runs (127 to 158 atoms): 69 to 1,265 s each on 16 vCPUs (AMD EPYC, Intel Xeon).", "a search for a fragment's poses with the learned potential PET-MAD (130 atoms): 2,681 s on 16 vCPUs (Intel Xeon).", "a search for a step's saddles with the learned potential PET-MAD, 3 runs (130 to 158 atoms): 1,302 to 2,856 s each on 16 vCPUs (AMD EPYC).", "a search for a fragment's poses among spectators with the learned potential PET-MAD (158 atoms): 2,617 s on 16 vCPUs (Intel Xeon).", "rev-vdW-DF2 search for a saddle and its ends in our DFT code, with the learned potential PET-MAD choosing the steps (158 atoms): 2,743 s on 16 vCPUs (Intel Xeon).", "r²SCAN+rVV10 single point on a slab in our DFT code, with a search for lower electronic states, 2 runs (127 to 158 atoms): 303 to 586 s each on 16 vCPUs (AMD EPYC, Intel Xeon).", "optB88-vdW single point on a slab in our DFT code, with a search for lower electronic states, 2 runs (127 to 158 atoms): 77 to 113 s each on 16 vCPUs (AMD EPYC, Intel Xeon).", "RPBE single point on a slab in our DFT code, with a search for lower electronic states, 2 runs (127 to 158 atoms): 104 to 159 s each on 16 vCPUs (AMD EPYC, Intel Xeon).", "rev-vdW-DF2 force constants of an adsorbate by finite differences in our DFT code, 6 runs (158 atoms): 1,379 to 3,994 s each on 16 vCPUs (AMD EPYC, Intel Xeon)."]}